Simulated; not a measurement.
{"formula": "PdC10N2H10I2", "space_group": "C2/m", "property": "band gap under pressure", "method": {"name": "r²SCAN+rVV10, from cells of slightly less and more volume with the shape and atoms relaxed, at 0 K", "program": "dft", "known_error": "In our tests of r²SCAN on nine mostly stiff crystals without moments, the gap's dE/d ln V was on average 1.0 eV from the measured one and its dE/dP 7 meV per GPa, though a soft crystal's error per GPa can be many times that."}, "notes": ["Its molecules, chains or layers are only weakly bound to one another, so the modulus, and any slope per GPa, is rough.", "The slopes leave out spin–orbit coupling, which can change them."], "caution": "The crystal's structure or ground state is in some doubt; see the notes after the results.", "structure": {"cell": {"a": 7.611, "b": 15.224, "c": 5.498, "beta": 93.88}, "sites": [["N", "4g", 0, 0.1328, 0], ["H", "4g", 0, 0.386, 0], ["H", "8j", 0.1164, 0.1375, 0.6724], ["H", "8j", 0.1235, 0.3022, 0.6609], ["Pd", "2a", 0, 0, 0], ["C", "4g", 0, 0.3147, 0], ["C", "8j", 0.0648, 0.1772, 0.8152], ["C", "8j", 0.0673, 0.2681, 0.8102], ["I", "4i", 0.259, 0, 0.3455]], "relaxed_in": "r²SCAN+rVV10", "starting_structure": "a measured one from the Crystallography Open Database"}, "values": {"gap_slope_with_pressure_meV_per_GPa": -250, "gap_slope_with_log_volume_eV": 2.2, "least_direct_gap_slope_with_log_volume_eV": 2.19, "hydrostatic_bulk_modulus_GPa": 8.8}, "ground_state": {"method": "r²SCAN+rVV10", "program": "dft", "energy_above_hull_meV_per_atom": 212, "band_gap_eV": 1.92, "band_gap_with_spin_orbit_eV": 1.83, "magnetic_order": "none"}, "notes_on_the_results": {"notes": ["With 2% less and more volume (steps of 0.02 in ln V), and the shape and atoms relaxed, the pressure changes by +0.19 and −0.16 GPa, which is a bulk modulus of 8.8 GPa. Each 1% of volume changes a by 0.89%, b by −0.10% and c by 0.28%, and the angles too.", "The r²SCAN+rVV10 gap changes by −46 meV when squeezed and by +43 meV when stretched, so dE/d ln V is 2.20 eV and dE/dP is −249.6 meV per GPa.", "The least direct gap changes by −46 meV when squeezed and by +42 meV when stretched, so its dE/d ln V is 2.19 eV and its dE/dP is −247.8 meV per GPa.", "The remaining notes are on the crystal's structure and ground state.", "Its volume ends 7% smaller and its cell's a ends 13% shorter than in the measured structure from which it began. The calculation leaves out thermal and zero-point expansion.", "In our tests on crystals of molecules, so narrow a gap in r²SCAN+rVV10 was typically 25 to 40% narrower than HSE06's."]}, "run_times": {"this_property": ["r²SCAN+rVV10 relaxation in a fixed cell, 9 runs (25 atoms, 120 k-points): from 14 s (1 step) to 31 s (6 steps) on 16 vCPUs, summing to 3.2 min.", "r²SCAN+rVV10 single point with band energies, 3 runs (25 atoms, 36 k-points, bands at 45 k-points): 8 to 12 s each on 16 vCPUs (Intel Xeon), summing to 28 s.", "Together these used 58 vCPU-minutes."]}}